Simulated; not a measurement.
{"formula": "CuInSeS", "space_group": "Cc", "property": "point defect", "of": {"defect": "F on S's site"}, "method": {"name": "r²SCAN supercell at one k-point, searched from several starting structures in PBEsol, corrected for its size, and set against HSE06's band edges", "program": "VASP 6.6.1, with our DFT code for the band edges and the permittivity, and pydefect 0.10.1 for the correction"}, "notes": ["Charges from +1 to −3 were calculated, in a supercell of 48 atoms whose images lie 10.6 Å apart. There, at one mean-value k-point, away from Γ, VASP relaxed 21 defect structures with PBEsol, and then, with r²SCAN, the best at each charge that the defect held. A relaxation stops, often at its first step in the second functional, once it is predicted to gain under 4 meV more in the first or 8 meV in the second, and that gain is counted. One that runs out of steps may have up to 50 meV left. The size correction (after Kumagai and Oba) uses a static permittivity of 11.5 to 12.0 by axis, from our DFT code's perturbation theory with r²SCAN. That functional gives this crystal a direct gap of only 0.25 eV, so the permittivity is a rough one, from a coarse k-mesh that avoids the points of high symmetry.", "F₂ is taken as no richer than at 1000 K and 1 bar, and all else is at 0 K.", "The remaining notes are on the crystal's structure and ground state.", "r²SCAN puts Cu's and Ag's filled d levels too high, so such a compound's gap is typically 0.6 to 1.1 eV too narrow, and can close."], "caution": "Some of these results are doubtful; see the notes after them.", "structure": {"cell": {"a": 8.006, "b": 8.007, "c": 6.958, "beta": 125.06}, "sites": [["Cu", "4a", 0, 0.1088, 0], ["In", "4a", 0.0193, 0.3709, 0.4992], ["Se", "4a", 0.3713, 0.1419, 0.2489], ["S", "4a", 0.401, 0.3873, 0.7497]], "relaxed_in": "r²SCAN", "starting_structure": "a calculated one from the Open Quantum Materials Database"}, "values": {"host_band_gap_eV": 1.0, "stable_charges": [1, 0], "transition_levels": [{"charges": "+1/0", "above_valence_band_eV": 0.99, "below_conduction_band_eV": 0.01, "kind": "shallow donor"}], "formation_energy_with_fermi_level_at_valence_band_top_eV": {"+1": 0.48, "0": 1.47, "-1": 2.61}, "formation_energy_with_fermi_level_in_mid_gap_eV": 0.98, "growth_for_these_energies": {"favours_the_defect": "most", "chemical_potentials_from_elements_at_0_K_eV": {"F": -3.58, "S": -1.04}, "in_equilibrium_with": ["elemental Cu", "solid CuInS₂ from the Materials Project", "solid CuInSe₂ from the Materials Project", "solid InF₃ from the Materials Project", "solid InSe from the Materials Project"]}}, "ground_state": {"method": "r²SCAN", "program": "our DFT code", "energy_above_hull_meV_per_atom": 2, "magnetic_order": "none"}, "notes_on_the_results": {"notes": ["Aligned by the mean electrostatic potential, HSE06's valence-band top lies 0.63 eV below r²SCAN's, and its conduction-band bottom 0.11 eV above r²SCAN's, whose gap is 0.26 eV with the supercell's settings. Unless it is said below, a deep level stays put while those edges move, so its depth changes by that edge's shift.", "The level (+1/0) is shallow: no deeper state of its electron was found by a search that began in PBEsol, and a hydrogen-like model with a calculated band mass of 0.1 free-electron masses binds it by roughly 0.01 eV. No negative state was found to be stable in the gap (though the crossing (+1/−1) lies only 0.06 eV inside the conduction band).", "At a charge of +1, it has 2 In at 2.16 Å, where S had 2 Cu at 2.29 Å and 2 In at 2.51 Å (of which 2 Cu are now 3.46 to 3.50 Å away), and lies 0.8 Å off the site, and 2 Cu atoms have moved 0.7 Å away from the defect's site.", "At a charge of −1 it or the atoms near it can rearrange, but the best such structure that was found misses being stable by 0.13 eV where it comes nearest: it has 1 In at 2.22 Å and 2 Cu at 2.29 to 2.33 Å, where S had 2 Cu at 2.29 Å and 2 In at 2.51 Å (of which 1 In is now 3.10 Å away), and lies 1.0 Å off the site.", "These energies put the crystal 2 meV per atom above its competing phases of other formulas, which is within the functional's error, so it is taken as level with them, which narrows the chemical potentials' range or fixes them.", "With the Fermi level at the valence-band top, the formation energy is 4.38 eV at a charge of −2 and 6.23 eV at −3. By these runs those charges are never stable, and in a larger cell the defect may not keep them.", "With so narrow a gap in r²SCAN the bands are far from parabolic, so the band mass is rough, and so is a shallow level's depth. Only the nearest neighbours are listed, so longer bonds may be left out."], "on_the_method": {"known_error": "Twenty donors' levels were 0.15 eV from measured ones on average, but the seven deeper than 0.1 eV were 0.4 off and the worst 1.4; formation energies were 0.5 eV off for Schottky and Frenkel pairs, nearly all in halides, and a like calculation of neutral oxygen vacancies was 0.8 eV off."}}, "run_times": {"this_property": ["Our DFT code, r²SCAN single point (8 atoms, 60 k-points): 11 s on 4 vCPUs (AMD EPYC).", "Our DFT code, HSE06 single point with band energies (8 atoms, 75 k-points, bands at 1 k-point): 77 s on 16 vCPUs (AMD EPYC).", "Our DFT code, r²SCAN single point with band energies (8 atoms, 5×5×5 k-mesh, bands at 4 k-points): 16 s on 4 vCPUs (AMD EPYC).", "Our DFT code, r²SCAN DFPT permittivity and Born charges with their ground state (8 atoms, 48 k-points): 2.9 min on 16 vCPUs (AMD EPYC).", "Our DFT code, r²SCAN DFPT Γ-point phonons with their ground state (8 atoms, 48 k-points): 13 min on 16 vCPUs (AMD EPYC).", "pydefect, finite-size charge corrections, 23 runs: 2 to 3 s each on 4 vCPUs, summing to 49 s.", "Its runs, timed or not, include those on the perfect crystal, and any on an element, but not those behind its hull of competing phases."]}}